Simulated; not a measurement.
{"formula": "Cs2NaErF6", "space_group": "Fm-3m", "property": "phonon spectrum", "method": {"name": "harmonic phonons by finite displacements in r²SCAN", "program": "Our DFT code for the forces and phonopy 4.13 for the interpolation, with our own scripts for the force constants and sums", "known_error": "In our tests of r²SCAN on insulators without moments, the highest optical frequency at Γ, without any longitudinal shift, was typically 1.3% from the measured one (91 crystals) and the entropy at 298 K 1.2% (62), with nine in ten within about 6 and 4%, but one soft polar mode was 30% too low."}, "notes": ["The force constants are from frozen waves at 8 distinct wavevectors, on a superlattice that is at least 25 Å across.", "The LO–TO splitting is from Born charges and ε∞ found by perturbation theory in our DFT code with r²SCAN.", "The sums over the modes are given whether or not the crystal survives to each temperature, and leave out anharmonicity and thermal expansion.", "The sums also lack the part of the 4f electrons that are held in the core.", "An instability between the calculated wavevectors could be missed, as could a weak one to a uniform strain.", "The Debye temperature is that of a Debye spectrum with the same mean frequency, and can lie far from the usual one, which rests on the sound waves.", "The dispersion's lines are in the reciprocal axes of the conventional cell, and run from Γ up to the wave that doubles the primitive cell. At ζ = 0 the longitudinal modes have their shift for that direction.", "Our tests of these vibrations against measurement had no crystal with a partly filled 4f shell in the core.", "The remaining notes are on the crystal's structure and ground state.", "Er is calculated as trivalent, with its 4f electrons held in the core, so their moment and levels are left out. Its PAW file is pslibrary's, regenerated with an added f projector that was set by agreement with VASP.", "The gap in r²SCAN is usually too narrow, but the 4f levels that are left out, above all Pr's and Tb's, can really lie inside a wide gap, and make the real one narrower still."], "structure": {"cell": {"a": 8.986}, "sites": [["Cs", "8c", 0.25, 0.25, 0.25], ["Na", "4a", 0, 0, 0], ["Er", "4b", 0.5, 0.5, 0.5], ["F", "24e", 0.2608, 0, 0]], "relaxed_in": "r²SCAN", "starting_structure": "a calculated one from the Materials Project"}, "values": {"has_imaginary_modes": false, "highest_frequency_cm-1": 482, "optical_frequencies_at_gamma_cm-1": [72, 72, 72, 86, 86, 86, 91, 91, 91, 134, 134, 134, 166, 166, 166, 193, 193, 193, 204, 204, 204, 379, 379, 379, 383, 383, 482], "frequencies_at_zone_boundary_cm-1": {"L": [46, 46, 64, 64, 66, 73, 91, 91, 94, 105, 110, 110, 123, 147, 147, 169, 169, 175, 184, 184, 201, 201, 224, 254, 365, 365, 393, 393, 437, 476], "X": [55, 55, 61, 61, 61, 83, 83, 85, 87, 96, 128, 128, 137, 137, 145, 162, 165, 165, 184, 184, 204, 204, 239, 258, 378, 378, 383, 389, 425, 473]}, "dispersion_cm-1": {"(ζ, 0, 0)": {"ζ = 0": [0, 0, 0, 72, 72, 72, 86, 86, 91, 91, 91, 95, 134, 134, 134, 166, 166, 186, 193, 193, 204, 204, 204, 247, 379, 379, 383, 383, 433, 482], "ζ = 1/2": [36, 36, 58, 67, 68, 68, 85, 85, 93, 101, 106, 106, 138, 138, 140, 167, 167, 171, 187, 187, 205, 205, 221, 252, 378, 378, 383, 385, 430, 478], "ζ = 1": [55, 55, 61, 61, 61, 83, 83, 85, 87, 96, 128, 128, 137, 137, 145, 162, 165, 165, 184, 184, 204, 204, 239, 258, 378, 378, 383, 389, 425, 473]}, "(ζ, ζ, 0)": {"ζ = 0": [0, 0, 0, 72, 72, 72, 86, 86, 91, 91, 91, 95, 134, 134, 134, 166, 166, 186, 193, 193, 204, 204, 204, 247, 379, 379, 383, 383, 433, 482], "ζ = 1/2": [44, 47, 63, 65, 67, 73, 85, 91, 96, 105, 109, 110, 131, 143, 147, 163, 168, 180, 187, 189, 194, 195, 236, 250, 365, 380, 383, 393, 433, 475], "ζ = 1": [55, 55, 61, 61, 61, 83, 83, 85, 87, 96, 128, 128, 137, 137, 145, 162, 165, 165, 184, 184, 204, 204, 239, 258, 378, 378, 383, 389, 425, 473]}, "(ζ, ζ, ζ)": {"ζ = 0": [0, 0, 0, 72, 72, 72, 86, 86, 91, 91, 91, 95, 134, 134, 134, 166, 166, 186, 193, 193, 204, 204, 204, 247, 379, 379, 383, 383, 433, 482], "ζ = 1/4": [30, 30, 53, 69, 70, 70, 89, 89, 93, 97, 101, 101, 130, 141, 141, 166, 166, 182, 189, 189, 202, 202, 214, 251, 370, 370, 390, 390, 434, 479], "ζ = 1/2": [46, 46, 64, 64, 66, 73, 91, 91, 94, 105, 110, 110, 123, 147, 147, 169, 169, 175, 184, 184, 201, 201, 224, 254, 365, 365, 393, 393, 437, 476]}}, "density_of_states": {"bin_width_cm-1": 25, "percent_of_modes": [0, 4, 15, 13, 8, 10, 7, 13, 4, 3, 3, 0, 0, 0, 4, 9, 0, 3, 2, 2]}, "mean_frequency_cm-1": 185, "mean_frequency_by_element_cm-1": {"Cs": 69, "Na": 188, "Er": 138, "F": 232}, "debye_temperature_of_the_mean_frequency_K": 356, "widest_gap_cm-1": 107, "branch_groups": [{"branches": 15, "range_cm-1": [0, 148], "kinetic_energy_percent": {"F": 45, "Cs": 40, "Er": 14}}, {"branches": 9, "range_cm-1": [162, 258], "kinetic_energy_percent": {"F": 64, "Na": 30}}, {"branches": 4, "range_cm-1": [365, 393], "kinetic_energy_percent": {"F": 91}}, {"branches": 1, "range_cm-1": [425, 437], "kinetic_energy_percent": {"F": 91}}, {"branches": 1, "range_cm-1": [472, 482], "kinetic_energy_percent": {"F": 99}}], "zero_point_energy_meV_per_atom": 34.5, "vibrational_free_energy_meV_per_atom": {"50 K": 34, "100 K": 29, "200 K": 9, "298 K": -22, "600 K": -158, "1000 K": -397}, "vibrational_entropy_J_per_K_mol_atoms": {"50 K": 4.7, "100 K": 12.9, "200 K": 25.5, "298 K": 34.3, "600 K": 50.9, "1000 K": 63.5}, "isochoric_heat_capacity_J_per_K_mol_atoms": {"50 K": 8.3, "100 K": 15.3, "200 K": 20.9, "298 K": 22.9, "600 K": 24.4, "1000 K": 24.7}, "isochoric_specific_heat_at_298_K_J_per_g_K": 0.401, "mean_on_site_force_constant_N_per_m": {"Cs": 41, "Na": 50, "Er": 310, "F": 78}, "rms_displacement_along_one_axis_at_298_K_Å": {"Cs": 0.124, "Na": 0.116, "Er": 0.094, "F": 0.138}, "rms_displacement_along_one_axis_at_0_K_Å": {"Cs": 0.045, "Na": 0.065, "Er": 0.034, "F": 0.072}}, "ground_state": {"method": "r²SCAN", "program": "our DFT code", "energy_above_hull_meV_per_atom": 0, "magnetic_order_without_4f_moments": "none"}, "notes_on_the_results": {"notes": ["The optical frequencies at Γ are without the shift of the longitudinal modes, which takes none above the highest.", "The zone's boundary is listed only where a wave doubles the cell. The softest mode there has 59% of its kinetic energy on Cs, 28% on Er and 13% on F, and moves the atoms mostly across the wavevector. Cs moves furthest."]}, "run_times": {"this_property": ["Our DFT code, r²SCAN single point, 13 runs: from 8 s (10 atoms, 4×4×4 k-mesh) to 29 s (20 atoms, 32 k-points) on 4 vCPUs (AMD EPYC), summing to 4.2 min.", "Our DFT code, r²SCAN single point, 25 runs (40 atoms, 16 k-points): 16 to 22 s each on 16 vCPUs (AMD EPYC), summing to 7.6 min.", "Our DFT code, r²SCAN DFPT permittivity and Born charges with their ground state (10 atoms, 4×4×4 k-mesh): 29 s on 4 vCPUs (AMD EPYC).", "phonopy, phonon spectrum and thermal properties from given force constants (10 atoms): 2 s on 4 vCPUs (Intel Xeon).", "phonopy, phonon density of states from given force constants (10 atoms): 3 s on 4 vCPUs (Intel Xeon).", "phonopy, phonon dispersion from given force constants (10 atoms): 2 s on 4 vCPUs (Intel Xeon).", "Together these used 2.3 vCPU-hours."]}}